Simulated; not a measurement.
{"formula": "Ba3Tb2IrO9", "space_group": "P-3m1", "property": "orbital make-up of the electronic states", "method": {"name": "r²SCAN, with Löwdin's projections of the states", "program": "our DFT code", "known_error": "In our tests on 61 crystals, our DFT code and VASP agreed within 0.05 eV on a centre and 1 point on a share nine times in ten, but another choice of orbitals often changes a share by 10 to 60% of itself, and typically moves a centre by 0.1 eV, or by 0.3 for an early metal's d and 0.7 for a metal's p."}, "notes": ["Our DFT code projects the states on free atoms' orbitals, made orthogonal by Löwdin's method, and our own script averages over energy, so counts and shares are approximate.", "A shell's centre is the mean energy of the middle 80% of its filled states, over all its element's atoms, and its marks are the means around their 10% and 90% points. Its count includes its share of the bonds, so a formally empty shell has one too.", "What a shell has below the lowest energy that is counted, as in the 2s bands of N, O and F, is left out, so its count can be short.", "Energies are from the valence-band top, and states are counted down to −12 eV, or −17 for Ba 5p. A shell may have gaps between its marks, so its centre is a mean and needn't be a level. Weight in a distant band can pull a mark far out, and the centre too.", "The shares of the highest filled and the lowest empty state are means over any states that are degenerate with them. Those within 0.3 eV can differ, since a flatter band nearby can outweigh that state.", "The rest of the states lies in shells that aren't named, such as most elements' outer s, or in no orbital, as between the atoms. Most metals' empty p shells aren't projected on, so their neighbours' counts and shares take in part of that weight.", "The empty d shell of Ba is projected on for the shares, and not for the counts.", "The d shells of Ba and Tb are wide enough to take in part of the neighbours' states, so their weight in the filled states can be too high.", "These states are calculated without spin–orbit coupling, which would split Ba 5p and Ir 5d.", "The remaining notes are on the crystal's structure and ground state.", "Tb is calculated as trivalent, with its 4f electrons held in the core, so their moment and levels are left out. Its PAW file is pslibrary's, regenerated with an added f projector that was set by agreement with VASP.", "Tb's filled 4f level can really lie above the anions' bands, and narrow the gap greatly.", "With spin–orbit coupling a gap in r²SCAN is usually too narrow, so it needn't be nearer the real one than the gap without.", "The ground state's values with spin–orbit coupling are our DFT code's without it, plus the changes that VASP finds in r²SCAN, since our DFT code can't add it with our PAW files that hold 4f electrons in the core.", "The magnetic orders were compared without spin–orbit coupling, which is strong on Ir, and can change which is lowest.", "r²SCAN can choose the wrong magnetic order, or give one to a crystal that really has none."], "caution": "The crystal's structure or ground state is in some doubt; see the notes after the results.", "structure": {"cell": {"a": 6.055, "c": 7.363}, "sites": [["Ba", "1a", 0, 0, 0], ["Ba", "2d", "1/3", "2/3", 0.3161], ["Tb", "2d", "1/3", "2/3", 0.8266], ["Ir", "1b", 0, 0, 0.5], ["O", "3e", 0.5, 0, 0], ["O", "6i", 0.1513, 0.8487, 0.6495]], "relaxed_in": "r²SCAN", "starting_structure": "a guess, made by putting other elements into another crystal's structure, and relaxing or resizing it with learned potentials"}, "values": {"filled_shells": {"Ba 5p": {"electrons_per_atom": 5.9, "centre_eV": -11.33, "lower_mark_eV": -11.6, "upper_mark_eV": -10.9}, "Tb 5d": {"electrons_per_atom": 1.4, "centre_eV": -2.38, "lower_mark_eV": -6.6, "upper_mark_eV": -1.0}, "Ir 5d": {"electrons_per_atom": 6.0, "centre_eV": -4.97, "lower_mark_eV": -6.2, "upper_mark_eV": -0.3}, "O 2p": {"electrons_per_atom": 5.0, "centre_eV": -2.0, "lower_mark_eV": -5.0, "upper_mark_eV": -0.6}}, "shares_within_0.3_eV_of_the_valence_band_top_percent": {"O 2p": 62, "Ir 5d": 31, "Ba 5d": 3, "Tb 5d": 2, "the rest": 3}, "shares_within_0.3_eV_of_the_conduction_band_bottom_percent": {"Ir 5d": 49, "O 2p": 40, "Ba 5d": 5, "Tb 5d": 3, "the rest": 3}, "shares_of_the_highest_filled_state_percent": {"O 2p": 61, "Ir 5d": 34, "Ba 5d": 2, "the rest": 2}, "shares_of_the_lowest_empty_state_percent": {"Ir 5d": 50, "O 2p": 35, "Tb 5d": 6, "Ba 5d": 5, "the rest": 4}}, "ground_state": {"method": "r²SCAN", "program": "our DFT code", "energy_above_hull_meV_per_atom": 0, "magnetic_order_without_4f_moments": "antiferromagnetic"}, "notes_on_the_results": {"notes": ["The highest energy at which Ba 5p holds most of the states is −11.04 eV, and the next band begins 4.75 eV above that.", "The remaining notes are on the crystal's structure and ground state.", "The ground state's band edges weren't searched for again with spin–orbit coupling, so its gap with that may be too wide.", "Without a U, the gap in r²SCAN of a compound with moments on an open d shell can be several times too narrow."]}, "run_times": {"this_property": ["Our DFT code, r²SCAN single point with density of states, 2 runs (30 atoms, 60 k-points, 432-point k-mesh for the density of states, spin-polarised): 4.8 to 5.0 min each on 16 vCPUs (Intel Xeon).", "Of these, the runs added for the analysis of the shells (methods run: r²SCAN) used 81 vCPU-minutes.", "Of these, the runs added for the analysis of the band edges (methods run: r²SCAN) used 76 vCPU-minutes.", "A calculation may also rest on runs that weren't added for it."]}}